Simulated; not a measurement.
{"formula": "In2(HPO3)3", "space_group": "P6_3/m", "property": "refractive index and optical absorption", "method": {"name": "r²SCAN by independent particles, moved to HSE06's gap, without excitons, local fields, phonons or spin–orbit coupling", "program": "dft", "known_error": "In our tests on 54 crystals with direct gaps over 1.2 eV, it missed the refractive index measured below the gap by 3% on average, while Abbe numbers were about a quarter too high, and absorption near the edge was often only half the measured."}, "notes": ["The onsets share the error of HSE06's gap. In our tests on 19 crystals other than halides to which it gave over 6 eV, HSE06 missed the measured gap, mostly an edge of absorption, by 0.65 eV on average, and was usually too narrow.", "The remaining notes are on the crystal's structure and ground state.", "The gap in r²SCAN is typically 20 to 30% too narrow, by our tests."], "structure": {"cell": {"a": 8.318, "c": 7.731}, "sites": [["In", "4f", "1/3", "2/3", 0.0432], ["H", "6h", 0.0293, 0.1863, 0.25], ["P", "6h", 0.3483, 0.0404, 0.25], ["O", "6h", 0.1301, 0.5073, 0.25], ["O", "12i", 0.1508, 0.7292, 0.5844]], "relaxed_in": "r²SCAN", "starting_structure": "a measured one from the Crystallography Open Database"}, "values": {"refractive_index_at_long_wavelengths": 1.59, "electronic_permittivity": 2.53, "refractive_index_at_589_nm": 1.61, "refractive_index_at_589_nm_by_polarisation": {"across c": 1.6, "along c": 1.62}, "birefringence_at_long_wavelengths": 0.022, "birefringence_at_589_nm": 0.022, "abbe_number": 61, "onset_of_direct_absorption_at_1_per_μm_eV": 6.81, "onset_above_band_gap_eV": 0.2, "onset_of_direct_absorption_at_10_per_μm_eV": 7.21, "direct_absorption_at_589_nm_per_μm": 0, "efficiency_of_an_ideal_solar_cell_0.5_μm_thick_by_direct_absorption_percent": 0.0}, "ground_state": {"method": "r²SCAN", "program": "dft", "energy_above_hull_meV_per_atom": 0, "magnetic_order": "none"}, "notes_on_the_results": {"notes": ["Every transition is moved up by 1.19 eV, which makes the least direct gap 6.70 eV, as in HSE06. The band gap in HSE06 is 6.61 eV, and without phonons nothing is absorbed between the two.", "The transition across r²SCAN's least direct gap, at Γ, is forbidden or nearly so: its Kane energy 2|p|²/m is under 0.01 eV. The first transition at that point whose mean Kane energy is 1 eV or more lies 0.32 eV higher.", "Some polarisation reaches 1 per μm at 6.78 eV, and at 7.05 eV all of them do, a spread of 0.27 eV. By axis, it is first reached at 6.78 eV across c and 7.05 eV along c.", "Up to 14 eV, the mean ε₂, smoothed by 0.1 eV, has peaks of 2.1 at 8.1 eV, 2.7 at 11.1 eV and 2.7 at 12.1 eV."]}, "run_times": {"this_property": ["HSE06 single point with band energies (34 atoms, 3×3×3 k-mesh, bands at 5 k-points): 30 s on 16 vCPUs (AMD EPYC).", "r²SCAN single point with independent-particle optics, 2 runs (34 atoms, 4×4×4 k-mesh): 35 s (1 k-point for the optics, 69 empty bands) and 20 min (107 empty bands, k·p interpolation between the k-points) on 4 vCPUs (AMD EPYC).", "Together these used 89 vCPU-minutes."]}}